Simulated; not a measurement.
{"property": "XPS core-level shifts at a defect", "host": "zinc-blende GaAs", "formula": "GaAs", "space_group": "F-43m", "defect": "Mg on a site of Ga next to a vacancy of As", "symbol": "Mg_Ga–v_As(0)", "charge": 0, "series": ["Core-level shifts of Mg in zinc-blende GaAs", "Core-level shifts of the host's atoms around a guest on a site of Ga next to a vacancy of As in zinc-blende GaAs"], "method": "Every value is calculated by DFT, and not measured, in the plane-wave PAW program VASP 6.6.1. The cell has 216 sites, on a lattice from r²SCAN in our DFT code, with one mean-value k-point, a cutoff of 410 eV, a finer grid for the density than usual and the PAW files As_GW, Ga_GW and Mg_GW. The Ga that gets a hole has Ga_d_GW instead, whose d shell is in the valence, both with the hole and without, but not in the relaxation or the table of atoms. The start is the lowest state of this charge in an earlier search of many sites, shapes and spins, in r²SCAN and HSE06. Its relaxation is in the meta-GGA r²SCAN, as a closed shell. That state's bonds, charges and core levels are used to choose at most three atoms, within 5.5 Å of the defect. On that structure, r²SCAN, the screened hybrid HSE06 and the GGA PBEsol give each one's binding energy as the difference of two total energies (ΔSCF), without and with a whole core hole. Its electron leaves the cell, the valence electrons relax, and the atoms and the other core electrons are held. The hole has no spin, and there is no spin–orbit coupling. Such an energy holds a constant of the PAW file, so only its shift is given, from a reference in the same supercell. Our own code aligns each cell with the perfect one by its far atoms' core levels, and takes out the potential of a charged defect's images, as Kumagai and Oba's point charges (Phys. Rev. B 89, 195205) in the crystal's calculated static permittivity. Bader charges are from critic2, with the smooth valence density summed in the whole density's basins, so they can differ from all-electron ones. The warm-ups start from neutral atoms' density, which in a charged cell draws a harmless warning from VASP's mixer (BRMIX).", "definitions": "A positive shift is to a higher binding energy. It's that between two peaks of one sample, with one Fermi level, in the limit of few defects. A defect that moves the Fermi level also moves all the peaks together, which isn't counted. A charged defect's own potential is counted, with no screening by free carriers or by a nearby defect of the other sign. The initial-state part is from the Kohn–Sham core level in the ground state, and the screening part is the rest, which is negative where the electrons screen the hole better than at the reference. The final state is the one that an SCF with a closed shell reached, and there are no satellites, widths or intensities. Few atoms lie beside a dilute defect, so a shift doesn't show that its peak could be seen. A small v is a vacancy.", "lab_check": "This method missed its lab check, whose mark was a mean miss of 25%. On 36 shifts of a host's atom with one or two known bonds changed, r²SCAN's mean miss was 0.63 eV, or 56% of the measured shifts' mean size (59% in HSE06 and 52% in PBEsol). Of the 34 that were measured at 0.3 eV or more, it gave 33 the right sign and 1 almost no shift, but it gave the smaller shift of Si–H in silicon the wrong sign. All are lines of O, C, Si, Ge or As, so no metal's line was checked, and none was measured at a lone defect in a bulk crystal. They are of the same bond at a surface, at an interface or in a film, where its strain, screening and charge differ. Our shift was too large in 13 of the 14 where our defect was charged (mostly O–H), and too small in 15 of the 22 where it was neutral. On 6 shifts between two forms of a guest, mostly in heavily doped or implanted samples, r²SCAN's mean miss was 2.55 eV (89%), with every sign right. Most of that miss is from two shifts in SiO₂ between forms of opposite charge, which it made about 2.5 times too large.", "known_error": "In our tests in r²SCAN, a cell about twice as large moved 35 shifts at 16 charged defects by a mean 0.02 eV (1.5% of their mean size) and at most 0.08, and 12 shifts at 6 neutral ones by a mean 0.04 eV (6%) and at most 0.15, at a deep defect in silicon. A cutoff of 600 eV with harder PAW files for the light elements moved 20 shifts by a mean 0.01 eV (0.7%). Like atoms' core levels in the perfect cells differ by up to 0.04 eV, and mostly by under 0.01, so a shift of under 0.1 eV means little. Searching 61 defects again, with three times the random moves, found a lower state at 7 of their 183 stable charges (4%).", "notes": ["With one k-point, atoms that should be alike beside a deep defect in silicon can differ in their places and shifts, and the most shifted of them is the one given. This host's narrow gap probably gives it the same error.", "In our test on one pair of gas molecules, the frozen core of this PAW file for Mg made the Mg 2p shift 13% larger than all-electron ΔSCF's in PySCF.", "This PAW file for As freezes the shallow 3d shell that holds the hole, which can put its shifts off, above all beside O or F. "], "lines": [{"line": "Mg 2p", "atom": "Mg1", "which": "the defect's own Mg", "neighbours_in_r²SCAN": "3 As at 2.60 to 2.64 Å and 1 Ga at 3.15 Å", "Bader_charge_in_r²SCAN_e": 1.48, "against": "the line of Mg_Ga(-1) in the same crystal", "shift_eV": {"r²SCAN": 1.06, "HSE06": 1.09, "PBEsol": 1.0}, "agreement_between_methods": "The three methods agree on the sign. They span 0.09 eV, or 9% of their mean size.", "parts_in_r²SCAN_eV": {"initial_state": 1.25, "screening": -0.19}, "alignment_and_images_included_in_r²SCAN_eV": 0.12, "reference_sites_in_r²SCAN": [{"neighbours": "4 As at 2.54 Å", "Bader_charge_e": 1.53}]}, {"line": "As 3d", "atom": "As3", "which": "the As whose bonds the defect changes most, or one of several such, which is on or near a site of its own, 2.6 Å from the nearest part of the defect", "neighbours_in_r²SCAN": "3 Ga at 2.42 to 2.44 Å and 1 Mg at 2.60 Å", "Bader_charge_in_r²SCAN_e": -0.91, "against": "the line of As in the perfect crystal", "shift_eV": {"r²SCAN": -0.45, "HSE06": -0.46, "PBEsol": -0.4}, "agreement_between_methods": "The three methods agree on the sign. They span 0.06 eV, or 14% of their mean size.", "parts_in_r²SCAN_eV": {"initial_state": -0.48, "screening": 0.03}, "alignment_and_images_included_in_r²SCAN_eV": -0.06, "reference_sites_in_r²SCAN": [{"neighbours": "4 Ga at 2.45 Å", "Bader_charge_e": -0.67}]}, {"line": "Ga 2p", "atom": "Ga2", "which": "the Ga whose bonds the defect changes most, or one of several such, which is on or near a site of its own, 2.0 Å from the nearest part of the defect", "neighbours_in_r²SCAN": "3 As at 2.53 to 2.54 Å and 1 Mg at 3.15 Å", "Bader_charge_in_r²SCAN_e": 0.12, "against": "the line of Ga in the perfect crystal", "shift_eV": {"r²SCAN": -0.28, "HSE06": -0.24, "PBEsol": -0.26}, "agreement_between_methods": "The three methods agree on the sign. They span 0.04 eV, or 15% of their mean size.", "parts_in_r²SCAN_eV": {"initial_state": -0.12, "screening": -0.16}, "alignment_and_images_included_in_r²SCAN_eV": -0.06, "reference_sites_in_r²SCAN": [{"neighbours": "4 As at 2.45 Å", "Bader_charge_e": 0.67}]}], "structure_in_r²SCAN": {"shape": "One Mg lies 0.53 Å from a 4-fold site of Ga, with 3 As at 2.60 to 2.64 Å and 1 Ga at 3.15 Å. A 4-fold site of As is empty, 1.93 Å from the Mg.", "largest_force_eV_per_Å": 0.03, "triplet_above_the_closed_shell_at_this_structure_and_k_point_eV": 1.06, "references": {"Mg_Ga(-1)": "One Mg lies on a 4-fold site of Ga, with 4 As at 2.54 Å."}, "primitive_cell_Å": ["2.8340 -2.8341 0.0000", "-2.8340 0.0000 -2.8340", "2.8340 2.8341 0.0000"], "supercell_matrix": [[3, 6, 3], [3, 0, 3], [3, 0, -3]], "nearest_image_Å": 17}, "run_times": ["r²SCAN relaxation in VASP, with core levels and a triplet's single point, 2 runs (215 to 216 atoms): 1,041 to 1,074 s each on 16 vCPUs (AMD EPYC).", "r²SCAN relaxation of the perfect cell in VASP, with core levels (216 atoms): 655 s on 16 vCPUs (AMD EPYC).", "r²SCAN single point in VASP, and its Bader charges in critic2, 3 runs (215 to 216 atoms): 976 to 1,216 s each on 16 vCPUs (AMD EPYC, Intel Xeon).", "r²SCAN single points without a core hole and with each, in VASP, from a semilocal warm-up, 5 runs (215 to 216 atoms): 730 to 1,932 s each on 16 vCPUs (AMD EPYC, Intel Xeon).", "HSE06 single point without a core hole, in VASP, from a semilocal warm-up, 5 runs (215 to 216 atoms): 1,531 to 3,037 s each on 16 vCPUs (AMD EPYC).", "HSE06 single point with a core hole, in VASP, from a semilocal warm-up, 6 runs (215 to 216 atoms): 1,485 to 2,305 s each on 16 vCPUs (AMD EPYC, Intel Xeon).", "PBEsol single points without a core hole and with each, in VASP, from a semilocal warm-up, 5 runs (215 to 216 atoms): 551 to 904 s each on 16 vCPUs (AMD EPYC).", "PBEsol single point without a core hole, in VASP, from a semilocal warm-up (216 atoms): 140 s on 16 vCPUs (Intel Xeon)."]}